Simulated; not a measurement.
{"formula": "K5LiGe2O7", "space_group": "P2_1/c", "property": "relaxed structure and formation energy", "method": {"name": "r²SCAN", "program": "dft", "known_error": "On oxides and halides in our tests, it missed measured formation enthalpies by 0.07 eV per atom and volumes by 1% on average. Its competing phases and elements may have used any of our builds. Put on one zero, their energies agreed within 0.13 meV per atom in nine of ten, but about one magnetic run in fifty ended in another state."}, "notes": ["A learned potential took the relaxation's first steps, and DFT finished it. No distortion of lower symmetry was looked for, except any that an order of spins or orbitals brings, so the crystal may be unstable against one.", "The hull is built from a list of measured and predicted phases of these elements, in the same method. Most of those were relaxed by a learned potential and then loosely by DFT, which in a few left the potential's cell as it was.", "A label such as K1 counts that element's sites, in the structure's order.", "The formation energy is relative to bcc K, bcc Li, diamond Ge and O₂ molecules.", "Our list of phases has no other structure of this formula, so none was compared.", "The gap in r²SCAN is typically 20 to 30% too narrow, by our tests."], "values": {"formation_energy_eV_per_atom": -1.936, "energy_above_hull_meV_per_atom": 0, "cohesive_energy_eV_per_atom": 4.17, "band_gap_eV": 3.96, "gap_is_direct": false, "least_direct_gap_eV": 3.98, "density_g_per_cm3": 3.11, "volume_Å3_per_atom": 16.36, "magnetic_order": "none", "dimensions_of_bonding": 3, "is_polar": false, "nearest_neighbours_Å": {"Ge–O": 1.74, "Li–O": 1.91, "K–O": 2.63}, "neighbours": {"K1": "5 O at 2.65 to 2.83 Å", "K2": "7 O at 2.80 to 3.19 Å [1 more O at 3.83 Å]", "K3": "6 O at 2.72 to 2.94 Å", "K4": "6 O at 2.63 to 3.03 Å", "K5": "5 O at 2.64 to 2.97 Å", "Li": "4 O at 1.91 to 2.06 Å [LiO₄, with angles of 86 to 118°]", "Ge1 and Ge2": "4 O at 1.74 to 1.85 Å [GeO₄ tetrahedron, angles 105 to 115°]", "O1, O4 and O7": "1 Ge at 1.74 to 1.76 Å, 1 Li at 1.91 to 2.06 Å and 4 K at 2.63 to 2.97 Å", "O2": "1 Ge at 1.76 Å, 1 Li at 1.97 Å and 4 K (3 at 2.64 to 2.80 and 1 at 3.19 Å)", "O3 and O6": "1 Ge at 1.75 Å and 5 K at 2.66 to 3.03 Å", "O5": "2 Ge at 1.83 and 1.85 Å (120° apart) and 3 K (1 at 2.83, 1 at 2.87 and 1 at 2.91 Å)"}, "shortest_distances_of_other_pairs_Å": {"Li–Ge": 2.56, "K–Li": 3.06, "Ge–Ge": 3.2, "K–K": 3.22, "K–Ge": 3.29}, "lowest_mixture_of_other_formulas": [{"formula": "K6Ge2O7", "space_group": "P2_1/c", "share_of_atoms": 0.667, "formation_energy_eV_per_atom": -1.876, "structure_is_from": "the Materials Project"}, {"formula": "KLi3GeO4", "space_group": "P-1", "share_of_atoms": 0.2, "formation_energy_eV_per_atom": -2.095, "structure_is_from": "the Materials Project"}, {"formula": "K2GeO3", "space_group": "Cmce", "share_of_atoms": 0.133, "formation_energy_eV_per_atom": -1.932, "structure_is_by_analogy": true}], "energy_above_that_mixture_meV_per_atom": -9}, "structure": {"cell": {"a": 6.235, "b": 15.818, "c": 10.569, "beta": 109.63}, "sites": [["K", "4e", 0.1989, 0.1649, 0.4118], ["K", "4e", 0.2411, 0.5571, 0.421], ["K", "4e", 0.2516, 0.5679, 0.0828], ["K", "4e", 0.2695, 0.1301, 0.7653], ["K", "4e", 0.2818, 0.1549, 0.1105], ["Li", "4e", 0.2042, 0.7207, 0.6043], ["Ge", "4e", 0.2351, 0.5541, 0.7446], ["Ge", "4e", 0.2709, 0.7342, 0.8881], ["O", "4e", 0.0246, 0.717, 0.9292], ["O", "4e", 0.0503, 0.6126, 0.6109], ["O", "4e", 0.0874, 0.008, 0.3247], ["O", "4e", 0.2352, 0.7022, 0.2484], ["O", "4e", 0.4001, 0.6332, 0.8686], ["O", "4e", 0.4362, 0.001, 0.1943], ["O", "4e", 0.4669, 0.7191, 0.5316]], "relaxed_in": "r²SCAN", "before_relaxation": {"source": "a calculated one from the Materials Project", "space_group": "P2_1/c", "cell": {"a": 6.326, "b": 16.103, "c": 10.74, "beta": 109.58}, "sites": [["K", "4e", 0.2002, 0.1646, 0.4139], ["K", "4e", 0.2398, 0.5566, 0.4205], ["K", "4e", 0.253, 0.5677, 0.0828], ["K", "4e", 0.2708, 0.1318, 0.7661], ["K", "4e", 0.2807, 0.1536, 0.1102], ["Li", "4e", 0.2036, 0.7198, 0.6037], ["Ge", "4e", 0.2352, 0.5538, 0.7445], ["Ge", "4e", 0.2696, 0.7346, 0.887], ["O", "4e", 0.0234, 0.7181, 0.9281], ["O", "4e", 0.0495, 0.6111, 0.6108], ["O", "4e", 0.0907, 0.0088, 0.3251], ["O", "4e", 0.234, 0.7024, 0.2476], ["O", "4e", 0.3987, 0.6336, 0.8678], ["O", "4e", 0.4381, 0.0003, 0.1952], ["O", "4e", 0.4669, 0.7193, 0.5296]]}}, "notes_on_the_results": {"notes": ["Through its 4 O, Li shares an edge with 1 Ge, and corners with 2 Ge. Through its 4 O, Ge1 shares corners with 1 Li and 1 Ge (Ge–O–Ge 120°). Through its 4 O, Ge2 shares an edge with 1 Li, and corners with 1 Li and 1 Ge (Ge–O–Ge 120°). That count leaves out K.", "The relaxed crystal is itself among the listed phases, one from the Materials Project, and the Materials Project or the COD lists a sample in its space group.", "No moments survive from a start with parallel spins.", "The band gap is indirect, from the zone-boundary point k = (0.5, 0, 0) to Γ. The least direct gap lies at Γ. Here k is in the reciprocal axes of the conventional cell."]}, "run_times": {"relaxation_and_ground_state": ["The learned potential PET-MAD, first guess at the structure, which DFT may not use (60 atoms): 24 s on 4 vCPUs (Intel Xeon).", "r²SCAN single point, 2 runs (60 atoms): 24 s (12 k-points, spin-polarised) and 26 s (48 k-points) on 16 vCPUs (AMD EPYC).", "r²SCAN relaxation (60 atoms, 12 k-points, 5 steps): 21 s on 16 vCPUs (AMD EPYC).", "r²SCAN single point with band energies, 3 runs (60 atoms, 12 k-points): from 18 s (bands at 10 k-points) to 35 s (bands at 34 k-points) on 16 vCPUs (AMD EPYC), summing to 73 s.", "Together these used 40 vCPU-minutes."]}}